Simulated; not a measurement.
{"material": "amorphous Si₅₃Al₂₉Ca₁₃Ti₅ oxide", "family": "silicate glasses and oxynitrides", "design": {"base": "Si", "second": "Al", "second_percent": 29, "third": "Ti", "third_percent": 5, "fourth": "Ca", "fourth_percent": 13, "nitrogen": 0}, "nominal_atomic_percent": {"Al": 10.64, "Ca": 4.77, "O": 63.3, "Si": 19.45, "Ti": 1.83}, "method": "One cell of this glass, which learned potentials quenched from the melt and DFT then relaxed. One cell's values scatter about the glass's. Springs kept the hot anions from pairing. So fast a quench leaves more disorder than a real glass has, and the composition may really crystallise or unmix. VASP then calculated the cells in r²SCAN+rVV10 at one k-point, without spin. A cell counts as relaxed if no force is over 0.15 eV/Å. A learned potential proposes how the ions follow a strain or a field, and directions in which it slides are pinned. That can leave one cell's modulus a fifth too high. The moduli are Voigt's averages, an upper bound. Neighbours are counted within 1.32 times the cation's usual distance to its three nearest anions, and their means are over the cations. The mean bond length averages each kind of bond's median. The formation energy is from the elements' crystals and molecules, whose runs had their own cutoff and k-meshes, with no correction. The electrons' responses are plain r²SCAN's. The spectrum is of independent electrons on a finer mesh, with the empty bands raised by HSE06's shift. Tauc's line is fitted where α is 30,000 to 200,000 per cm, and no gap is given where it ends well below the cells' lowest transitions. The index is at 633 nm, from ε∞ in a finite field, with that spectrum's dispersion.", "check_against_measurements": {"summary": "Against measurements on dense films and bulk glasses of oxides and oxynitrides, this method's mean error, and its root-mean-square error in a change, were: density 1% low and 5% (45 cases); Young's modulus 18% low and 21% (29 cases); index 1% high and 3% (34 cases); dielectric constant κ 3% low and 37% (76 cases); Tauc gap 13% low and 23% (31 cases, and 1 with no value). Over amorphous materials of all sorts, they were 1% high and 2% for 50 bond lengths, and 1% high and 13% for 53 coordination numbers. No formation energy or thermal conductivity was compared.", "properties": {"density": {"bar": "met", "least_change_taken_as_resolved": "12%"}, "Young's modulus": {"bar": "missed, with an error in a change of 21% (23% among films), against a bar of 11% and 64% for predicting no change", "least_change_taken_as_resolved": "26%"}, "refractive index": {"bar": "missed, with an error in a change of 4.1% among films, against a bar of 3.5% and 19% for predicting no change", "least_change_taken_as_resolved": "7%"}, "dielectric constant κ": {"bar": "missed, with an error in a change of 37% (45% among films), against a bar of 15% and 90% for predicting no change", "least_change_taken_as_resolved": "45%"}, "Tauc gap": {"bar": "missed, with an error in a change of 23%, against a bar of 9% and 39% for predicting no change", "least_change_taken_as_resolved": "26%"}, "mean bond length": {"bar": "missed, with an error in a change of 2.7% among films, against a bar of 2% and 22% for predicting no change", "least_change_taken_as_resolved": "4%"}, "mean coordination number": {"bar": "missed, with an error in a change of 13% (15% among films), against a bar of 10% and 69% for predicting no change", "least_change_taken_as_resolved": "17%"}}}, "atoms_in_the_cell": {"Al": 10, "Ca": 5, "O": 62, "Si": 19, "Ti": 2}, "density_g_per_cm3": 2.544, "youngs_modulus_gpa": 82.813, "mean_coordination": 4.444, "mean_bond_length_angstrom": 1.849, "formation_energy_ev_per_atom": -3.112, "static_dielectric_constant": 6.339, "refractive_index": 1.572, "tauc_gap_ev": 3.405, "bulk_modulus_gpa": 59.79, "shear_modulus_gpa": 32.625, "electronic_dielectric_constant": 2.432, "hse06_gap_between_levels_at_gamma_ev": 4.005, "failures": [], "structure_from_the_learned_potential": {"cubic_cell_side_angstrom": 11.11, "positions_angstrom": {"Al": [[4.258, 3.857, 1.141], [10.384, 8.177, 0.03], [7.218, 4.108, 6.04], [5.028, 9.278, 7.448], [4.643, 9.136, 10.57], [4.934, 2.46, 5.577], [7.886, 6.696, 3.56], [9.542, 0.716, 10.508], [3.285, 5.253, 9.557], [1.155, 5.744, 5.777]], "Ca": [[9.666, 3.97, 4.03], [4.229, 6.029, 5.567], [5.192, 3.011, 9.059], [0.924, 5.07, 0.766], [4.271, 6.848, 1.448]], "O": [[3.414, 9.959, 3.626], [4.313, 9.199, 1.218], [2.763, 3.619, 9.04], [2.403, 5.066, 6.878], [4.994, 7.523, 7.253], [2.073, 6.966, 1.12], [8.954, 1.715, 3.32], [6.104, 6.274, 3.787], [1.761, 6.033, 9.825], [4.082, 0.627, 1.853], [5.878, 0.1, 11.08], [3.974, 2.877, 6.963], [8.794, 3.654, 6.644], [9.634, 10.373, 4.11], [10.932, 1.567, 4.933], [1.946, 10.273, 1.349], [8.546, 5.464, 2.429], [0.266, 7.243, 5.854], [10.153, 4.305, 8.794], [10.994, 4.57, 6.045], [2.129, 0.372, 5.384], [9.271, 2.015, 9.304], [4.74, 2.475, 0.187], [6.365, 5.483, 6.613], [7.066, 6.786, 8.829], [8.955, 6.548, 4.923], [4.908, 3.989, 4.618], [10.199, 6.477, 0.653], [7.467, 3.633, 8.955], [5.594, 4.456, 2.071], [4.097, 9.852, 6.142], [0.139, 0.555, 2.5], [8.426, 10.676, 9.772], [9.475, 6.26, 7.37], [0.061, 0.386, 10.952], [6.4, 8.682, 10.473], [7.598, 10.742, 2.519], [8.506, 0.34, 6.883], [6.813, 9.642, 7.61], [7.491, 6.414, 0.26], [9.185, 8.76, 6.548], [4.718, 9.979, 9.031], [7.387, 4.079, 4.284], [4.773, 5.335, 8.606], [1.407, 2.471, 6.915], [6.457, 1.816, 2.02], [6.51, 1.131, 8.619], [0.801, 8.403, 10.315], [4.617, 0.977, 4.812], [3.562, 7.802, 10.257], [7.334, 9.84, 5.057], [0.393, 4.238, 2.862], [9.04, 4.214, 0.044], [8.07, 8.3, 3.019], [2.838, 4.003, 2.146], [4.017, 5.107, 0.007], [2.089, 2.853, 4.437], [6.526, 2.54, 6.434], [2.198, 5.511, 4.333], [10.466, 9.417, 1.266], [8.996, 8.139, 10.082], [8.701, 1.359, 0.756]], "Si": [[2.56, 3.51, 7.441], [7.541, 7.543, 10.182], [9.913, 4.713, 7.247], [10.236, 0.712, 3.723], [8.928, 3.605, 9.645], [5.321, 1.202, 1.009], [2.01, 7.432, 10.668], [8.025, 9.905, 6.528], [9.772, 7.288, 6.13], [3.4, 10.277, 2.035], [7.936, 1.157, 2.112], [3.604, 10.848, 4.999], [1.372, 1.786, 5.431], [1.886, 4.136, 3.442], [0.371, 10.666, 1.193], [8.172, 9.751, 3.643], [8.815, 5.654, 0.848], [6.017, 4.628, 3.584], [5.856, 6.306, 7.92]], "Ti": [[6.719, 10.566, 9.524], [7.862, 1.837, 7.728]]}}, "structure_relaxed_by_dft": {"cubic_cell_side_angstrom": 11.094, "positions_angstrom": {"Al": [[4.261, 3.861, 1.131], [10.363, 8.163, 0.045], [7.231, 4.104, 6.039], [5.011, 9.262, 7.435], [4.621, 9.088, 10.542], [4.934, 2.458, 5.567], [7.882, 6.685, 3.566], [9.517, 0.705, 10.47], [3.273, 5.252, 9.538], [1.172, 5.752, 5.778]], "Ca": [[9.666, 3.976, 4.042], [4.245, 6.012, 5.553], [5.192, 3.01, 9.036], [0.915, 5.013, 0.756], [4.247, 6.815, 1.48]], "O": [[3.389, 9.965, 3.61], [4.296, 9.179, 1.203], [2.77, 3.608, 9.041], [2.413, 5.067, 6.883], [4.994, 7.511, 7.238], [2.06, 6.931, 1.121], [8.943, 1.73, 3.3], [6.102, 6.26, 3.792], [1.73, 6.003, 9.809], [4.076, 0.631, 1.828], [5.905, 0.118, 11.065], [3.974, 2.876, 6.948], [8.804, 3.637, 6.639], [9.614, 10.372, 4.102], [10.909, 1.587, 4.925], [1.938, 10.261, 1.328], [8.536, 5.448, 2.441], [0.275, 7.243, 5.864], [10.147, 4.293, 8.799], [11.001, 4.569, 6.042], [2.119, 0.38, 5.377], [9.241, 2.01, 9.275], [4.743, 2.485, 0.173], [6.365, 5.468, 6.607], [7.059, 6.77, 8.826], [8.942, 6.525, 4.933], [4.9, 3.977, 4.603], [10.186, 6.458, 0.654], [7.448, 3.641, 8.928], [5.592, 4.467, 2.06], [4.082, 9.839, 6.131], [0.144, 0.575, 2.491], [8.418, 10.647, 9.725], [9.462, 6.244, 7.374], [0.055, 0.402, 10.928], [6.377, 8.661, 10.462], [7.573, 10.734, 2.516], [8.498, 0.336, 6.845], [6.791, 9.629, 7.597], [7.473, 6.403, 0.278], [9.163, 8.744, 6.55], [4.708, 9.959, 9.023], [7.386, 4.065, 4.283], [4.761, 5.326, 8.593], [1.4, 2.472, 6.923], [6.445, 1.836, 2.026], [6.492, 1.12, 8.586], [0.791, 8.391, 10.314], [4.613, 0.979, 4.795], [3.541, 7.759, 10.225], [7.31, 9.803, 5.039], [0.402, 4.244, 2.866], [9.007, 4.198, 0.055], [8.08, 8.281, 3.005], [2.852, 4.0, 2.149], [4.002, 5.115, 0.008], [2.096, 2.857, 4.441], [6.526, 2.54, 6.421], [2.218, 5.509, 4.335], [10.437, 9.417, 1.269], [8.978, 8.131, 10.086], [8.675, 1.345, 0.735]], "Si": [[2.56, 3.507, 7.44], [7.526, 7.53, 10.178], [9.918, 4.702, 7.248], [10.221, 0.727, 3.715], [8.904, 3.601, 9.631], [5.324, 1.214, 0.999], [1.988, 7.402, 10.651], [8.004, 9.886, 6.513], [9.763, 7.279, 6.136], [3.388, 10.267, 2.017], [7.92, 1.164, 2.104], [3.591, 10.841, 4.99], [1.364, 1.796, 5.435], [1.899, 4.138, 3.446], [0.365, 10.663, 1.187], [8.159, 9.734, 3.63], [8.797, 5.64, 0.86], [6.02, 4.613, 3.577], [5.852, 6.293, 7.911]], "Ti": [[6.702, 10.554, 9.507], [7.856, 1.823, 7.696]]}}, "run_times": ["melt and quench on the learned potential PET-MAD-S 1.6 (with VASP's single points, to correct its pressure), 6 runs (96 to 101 atoms): 7,523 to 9,959 s each on 4 vCPUs (AMD EPYC).", "r²SCAN+rVV10 relaxation in VASP, 6 runs (96 to 101 atoms): 307 to 896 s each on 16 vCPUs (AMD EPYC).", "r²SCAN response to a field in VASP, 4 runs (98 to 101 atoms): 1,435 to 2,311 s each on 16 vCPUs (AMD EPYC).", "r²SCAN+rVV10 force constants in VASP, 4 runs (98 to 101 atoms): 523 to 1,004 s each on 16 vCPUs (AMD EPYC, Intel Xeon).", "r²SCAN+rVV10 elastic constants in VASP, 6 runs (96 to 101 atoms): 723 to 2,056 s each on 16 vCPUs (AMD EPYC, Intel Xeon).", "HSE06 levels in VASP, 4 runs (98 to 101 atoms): 125 to 209 s each on 16 vCPUs (AMD EPYC, Intel Xeon).", "r²SCAN optical spectrum in VASP, 4 runs (98 to 101 atoms): 570 to 869 s each on 16 vCPUs (AMD EPYC, Intel Xeon).", "r²SCAN response to a field in VASP (again, by damped steps, as the Born charges had missed their sum rule), 2 runs (98 atoms): 1,581 to 3,052 s each on 16 vCPUs (AMD EPYC)."]}